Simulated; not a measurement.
{"title": "Selective deposition: HfI₄ [hafnium tetraiodide] on a layer of the inhibitor SiMe₃(NMe₂) [(dimethylamino)trimethylsilane] on amorphous SiO₂ with 4.1 OH per nm²", "layer": {"each_molecule_binds_by": "SiMe₃(NMe₂) + H* → SiC₃H₉* + C₂H₇N", "molecules_in_the_full_cell": 4, "molecules_per_nm2": 2.8, "note": "The layer is taken as given here, whether or not it would form and last at a process's temperature."}, "notation": "A star marks what is bound to the surface, and an inhibitor's group is written as its formula in square brackets.", "series": [{"series": "Selective deposition: HfI₄ [hafnium tetraiodide] on a layer of SiMe₃(NMe₂) [(dimethylamino)trimethylsilane] on each surface", "what_changes": "the surface"}, {"series": "Selective deposition: each precursor on a layer of SiMe₃(NMe₂) [(dimethylamino)trimethylsilane] on amorphous SiO₂ with 4.1 OH per nm²", "what_changes": "the precursor"}, {"series": "Selective deposition: HfI₄ [hafnium tetraiodide] on a layer of each inhibitor on amorphous SiO₂ with 4.1 OH per nm²", "what_changes": "the inhibitor"}], "method": {"slab": "The slab was cut from a glass that the learned potential PET-MAD-S 1.6 quenched from the melt, and that r²SCAN+rVV10 relaxed to zero stress. Its lower part is held, and the cut bonds there are capped with H or OH. That potential chose which silanols to condense, and annealed the top, and r²SCAN+rVV10 then chose among several forms. Learned potentials proposed the layer's packing. For this record DFT relaxed all but the 34 held atoms of the slab's 149 (Si₃₃C₁₂H₄₄O₆₀), in a periodic cell of 12.05 by 12.04 Å at 91° (1.45 nm²) that is 32.5 Å high. Those atoms and that height are the full layer's.", "dft": "Plane-wave PAW DFT, with a cutoff of 540 eV (around which the plane waves fade out), the Γ point alone, Gaussian smearing of 0.01 eV and a dipole correction. Each gas is one molecule in a box, at the same cutoff. Structures were converged on r²SCAN+rVV10's own forces, to 0.05 eV/Å, or at worst 0.1, unless a doubt says otherwise, by our optimiser, in which a learned potential only chooses the next point. Each energy is then a single point with a search for lower electronic states, magnetic ones included. The values in HSE06-D3(BJ), optB88-vdW, rev-vdW-DF2 and ωB97M-V are such single points on r²SCAN+rVV10's structures, and not those methods' own minima or saddles.", "search": "The structures were proposed by the potential PET-MAD (PET-MAD-S 1.6, learned from r²SCAN without spin), with D3(BJ) added. For binding, the whole precursor was dropped on the layer from up to 32 starts, and the lowest were briefly annealed with the layer. A reaction's own start counts as bound too, unless the potential's way in to it has a hump that would hinder it. A lower start behind such a hump is noted, or listed as a reaction if it binds by over 1.8 eV. Each search's energies count from the lowest, in DFT, of a few forms of the layer alone, among them any lower one that it had itself made. These reactions were searched, unless a note says otherwise: the sort that is fastest on the clean face and up to two others, at the roomiest places that the layer leaves, and the likeliest of a few sorts of attack on the inhibitor. For each, the precursor was lowered into the layer from up to 32 starts, held with its bonds half made, and annealed. The lowest structures were climbed to saddles, or scanned along those bonds. Where the top was low, the precursor was also drawn back out by stages, to look for a higher point on its way in. DFT then converged the best path's top and its products, but didn't follow the path between them. A saddle has a negative curvature in DFT along the reacting bonds, and may have soft unstable motions besides. Where none was reached, the top is a structure that springs held, without the springs' energy, which can lie above or below the true saddle. Where the way in has a top too, the values are for the one whose free energy at 500 K is estimated to be higher, and each rate takes whichever is higher by its own method and temperature. A second learned potential also annealed some of the best structures, and its structure is used where DFT found that clearly lower. A lower pose or path, or another reaction altogether, may exist.", "states": "All of these are r²SCAN+rVV10's, unless a key names another method. An atom's number is its place in the cell, and a bonded neighbour is any atom within about 1.3 times the sum of the covalent radii, which at a saddle can be a mere contact. Energies count from the surface before the step, with any arriving gas far away. A slab's gap and edges are those of the whole thin slab at its k-points, surface states and underside included, so they aren't the material's own. The dipole is the whole cell's, and is positive where its positive end is on top. The room above a site is the mean distance to the inhibitors' nearest heavy atom from points 1.5, 3 and 4.5 Å above it, each counted up to 6 Å. Positions are those of the precursor and the atoms that hold it, with the vacuum along +z.", "rates": "Rates are by transition-state theory, from each named method's energies on r²SCAN+rVV10's structures, with a value for each temperature. The spread is the range of the methods' logarithms. rev-vdW-DF2 and optB88-vdW are close kin, so their agreement shows little. Gases are ideal, with their translation, rigid rotation, symmetry number and spin. Calculated vibrations are r²SCAN+rVV10's harmonic ones, of the whole molecule and of the surface's light atoms that it engages. A small imaginary one counts as real, and any under 50 cm⁻¹ is raised to that. Vibrations from the clean face are r²SCAN+rVV10's harmonic ones for the same sort of state without the inhibitor, so they leave out any entropy that crowding takes. Estimated vibrations come from a rule of ours, which turns a gas's rigid motions into soft vibrations and is fitted to calculated ones, so their prefactors are only typical ones. On 919 calculated states, most of them outside that fit, it misses the free energy's thermal part by 12% on average (about 13-fold in a rate at 280 °C), and by far more with bulky ligands, so it's shifted to match a like calculated state where there is one. Every site is taken to cover 0.2 nm², to match the calculated one, to ignore its neighbours and to trap each molecule that strikes it while it's empty. Desorption follows from that by detailed balance. “At once” marks a constant over kT/h, about 10¹³ s⁻¹, where this theory fails and no spread is given. A reaction's rate is how fast an unreacted site is converted for good, if that were its only reaction. A product can fall back until its by-product leaves, or until a further step uses it up, which is assumed to take a second. Only the time that a site spends unreacted is counted, so a rate can exceed that step's. The rate includes the wait for a molecule, so it can't exceed the collisions, and methods that all reach that limit may still differ on the barrier. Tunnelling, other conformers and a weakly bound molecule's free gliding are left out, so the spread isn't the whole error. These are single steps on an ideal face, and not rates of growth."}, "known_errors": ["This method's transition states missed our check against measurements: r²SCAN+rVV10 put 18 of 19, mostly of small molecules on silicon and metals, lower against the gas than experiments do, and was off by 0.38 eV on average (76% of their mean size, or 3.7 decades in a rate at 250 °C), and rev-vdW-DF2 by 0.30 eV (59%). A second check judged r²SCAN+rVV10's mean errors by pass marks that we fixed beforehand. Its measurements are mostly of small molecules, and its desorptions mostly of weakly bound ones, near 200 K. The 55 free-energy barriers to desorption from metals were 22% off, mostly too high, which passes, but is no better than guessing one value for all (rev-vdW-DF2 was 30% off, mostly too low, and misses). Without Au and Ag r²SCAN+rVV10's error is 32%, which would miss. The 31 on bare oxides and graphite were 18% off, which passes (rev-vdW-DF2 was 29% off, and misses). The 20 prefactors of desorption were 1.5 decades off, mostly too high, which only just passes, but is no better than guessing one value for all. The 16 free-energy barriers to a first reaction on metals were 26% off, mostly too low, which misses (rev-vdW-DF2 was 26% off, mostly too low, and misses). The 14 free-energy barriers to a layer's decomposition on metals were 51% off, mostly too high, which misses, and is no better than guessing one value for all (rev-vdW-DF2 was 50% off, and misses). The worst was four times too high, in a perfect layer that left its fragments no free site, and 3 more layers gave no value. The 10 chances that a precursor reacts at a collision were 4.2 decades off, too high in 8, which misses, and is no better than guessing one value for all (rev-vdW-DF2 was 4.0 decades off, too high in 8, and misses). About half of those references are our estimates from the dose that saturates a face, whereas the calculation is for its best site. The 12 chances that H₂ or CH₄ reacts at a collision with a metal were 1.6 decades off, too high in 12, which passes (rev-vdW-DF2 was 1.0 decades off, too high in 10, and passes). The 43 full layers' densities were 27% off, which misses. On metals the outcome was right for 42 of 43 molecules that react on heating, and 18 of 27 that leave whole, which misses. Another 5 of its slowest cases hadn't ended. No rate was checked for a precursor of Mo, Ru or Hf, on a native oxide, or for any precursor on a layer.", "The layer is one packing in a small periodic cell, on an ideal slab, and a missing molecule repeats in every cell. A real layer has a range of gaps, and boundaries and dirt, and can spread aside to make room. A co-reactant can also change it, as by hydrolysing a silane's remaining ligands. So these numbers don't say whether a real film grows. No barrier in a layer has been checked against a measurement.", "Forty cases on layers were searched again, from another seed and with twice the effort. In r²SCAN+rVV10, 76 bound states moved by 0.06 eV on average (5% of the binding), and three were lower by 0.2 to 0.9 eV. 126 reactions' tops moved by 0.15 eV (13% of their mean distance from the gas's level): 12 were lower by 0.2 to 1.3 eV, and 14 higher by 0.2 to 1.0. So the fastest rate at 250 °C moved over a hundredfold on 17 of 75 faces. Both searches share their potentials and their rules for sites, and can miss the same path.", "Outside the rates, energies are electronic ones, extrapolated to no smearing, with no zero-point, thermal or entropy terms and no spin–orbit coupling. They hold for this slab and coverage, and the slab's size wasn't varied for this case.", "These are calculated steps on ideal slabs, and no forecast of whether or where a film grows, even where the methods agree. A rule that we built on such steps called 22 of 50 published cases of selective deposition rightly (44%), where always saying “no selectivity” gets 25.", "The SiO₂ slab isn't in its lowest form. The values here count from the slab as it was prepared, unless they say otherwise."], "doubts": ["This is one patch of 1.5 nm² of one glass, whose sites differ from each other and from other patches'. It has strained small rings, and hollows about 5 Å deep."], "on_the_full_layer": {"the_layer_alone": {"room_above_the_roomiest_site_Å": 3.2, "gap_eV": {"r²SCAN+rVV10": 5.7, "HSE06-D3(BJ)": 6.59}, "band_edges_from_the_vacuum_eV": {"r²SCAN+rVV10": {"highest_filled": -6.93, "lowest_empty": -1.22}, "HSE06-D3(BJ)": {"highest_filled": -7.57, "lowest_empty": -0.97}}, "dipole_e_Å": 0.06}, "binding": {"value": {"quantity": "adsorption energy of the whole precursor, which is negative where it binds", "eV": {"r²SCAN+rVV10": -0.44, "HSE06-D3(BJ)": -0.67, "optB88-vdW": -0.63, "rev-vdW-DF2": -0.37, "ωB97M-V": -0.56}, "agreement": "The slab's 5 methods with dispersion agree on the sign, and span 0.30 eV, or 68% of r²SCAN+rVV10's value."}, "held_by": "no bond or hydrogen bond, going by distances", "shortest_distances_Å": {"its I to an inhibitor's H": 3.05}, "height_of_its_Hf_above_the_undisturbed_layer's_highest_heavy_atom_Å": 2.1, "bader_charge_of_the_bound_molecule_e": 0.04}, "reactions": [{"sort": "exchange of its I with the face's O–H", "equation": "O–H* + HfI₄ → O–HfI₃* + HI"}, {"sort": "an attack across the Si–O bond that anchors the inhibitor", "equation": "O–[C₃H₉Si]* + HfI₄ → O–HfI₃* + [C₃H₉Si]I"}], "rates": {"celsius": [150, 250, 350], "gas_pressure_Pa": 10, "log10_collisions_with_a_site_per_second": [4.0, 3.9, 3.9], "the_whole_molecule": {"vibrations": "estimated", "entropy_of_adsorption_J_per_mol_K_at_250_C_and_1_bar": -193, "desorption": {"log10_rate_constant_per_second": {"r²SCAN+rVV10": ["at once", "at once", "at once"], "rev-vdW-DF2": ["at once", "at once", "at once"], "optB88-vdW": [11.6, 12.8, "at once"], "HSE06-D3(BJ)": [11.1, 12.4, "at once"], "ωB97M-V": [12.5, "at once", "at once"]}}, "log10_share_of_sites_taken_if_it_did_not_react": {"r²SCAN+rVV10": [-9.9, -10.7, -11.2], "rev-vdW-DF2": [-10.7, -11.3, -11.8], "optB88-vdW": [-7.6, -8.9, -9.7], "HSE06-D3(BJ)": [-7.1, -8.5, -9.4], "ωB97M-V": [-8.5, -9.6, -10.3], "spread": [3.6, 2.8, 2.4]}}, "reactions": [{"equation": "O–H* + HfI₄ → O–HfI₃* + HI"}, {"equation": "O–[C₃H₉Si]* + HfI₄ → O–HfI₃* + [C₃H₉Si]I, where the inhibitor's group is in square brackets", "vibrations": "estimated", "over_its_transition_state_from_the_bound_molecule": {"log10_prefactor_per_second_at_250_C": 13.0, "log10_rate_constant_per_second": {"r²SCAN+rVV10": [-10.1, -5.7, -2.7], "rev-vdW-DF2": [-11.5, -6.8, -3.6], "optB88-vdW": [-10.3, -5.8, -2.8], "HSE06-D3(BJ)": [-9.5, -5.2, -2.3], "ωB97M-V": [-6.6, -2.8, -0.3], "spread": [4.9, 4.0, 3.3]}}, "log10_rate_per_site_per_second_if_it_were_the_only_reaction": {"r²SCAN+rVV10": [-20.0, -16.4, -13.9], "rev-vdW-DF2": [-22.1, -18.1, -15.4], "optB88-vdW": [-17.9, -14.7, -12.5], "HSE06-D3(BJ)": [-16.6, -13.7, -11.6], "ωB97M-V": [-15.0, -12.4, -10.6], "spread": [7.1, 5.7, 4.8]}}]}}, "on_the_layer_with_one_molecule_missing": {"the_layer_alone": {"room_above_the_roomiest_site_Å": 4.3, "gap_eV": {"r²SCAN+rVV10": 5.64, "HSE06-D3(BJ)": 6.53}, "band_edges_from_the_vacuum_eV": {"r²SCAN+rVV10": {"highest_filled": -7.07, "lowest_empty": -1.43}, "HSE06-D3(BJ)": {"highest_filled": -7.71, "lowest_empty": -1.18}}, "dipole_e_Å": -0.1}, "binding": {"value": {"quantity": "adsorption energy of the whole precursor, which is negative where it binds", "eV": {"r²SCAN+rVV10": -0.7, "HSE06-D3(BJ)": -1.02, "optB88-vdW": -0.8, "rev-vdW-DF2": -0.48, "ωB97M-V": -0.97}, "agreement": "The slab's 5 methods with dispersion agree on the sign, and span 0.54 eV, or 77% of r²SCAN+rVV10's value."}, "held_by": "bonding of its Hf to the face's O", "shortest_distances_Å": {"its Hf to the face's O": 2.31}, "height_of_its_Hf_above_the_undisturbed_layer's_highest_heavy_atom_Å": 0.0, "bader_charge_of_the_bound_molecule_e": 0.05}, "reactions": [{"sort": "exchange of its I with the face's O–H", "equation": "O–H* + HfI₄ → O–HfI₃* + HI", "outcome": "DFT converged a saddle, which in the learned potential leads from the whole precursor to the products. On the way in between the inhibitors, the potential found no hump that lay above both its own top of the reaction and a level 1.1 eV under the gas.", "values": [{"quantity": "energy of the saddle, from the layer and the gas apart", "eV": {"r²SCAN+rVV10": -0.01, "HSE06-D3(BJ)": -0.28, "optB88-vdW": -0.18, "rev-vdW-DF2": 0.15, "ωB97M-V": -0.18}, "agreement": "The slab's 5 methods with dispersion disagree on the sign, and span 0.43 eV."}, {"quantity": "barrier, from the bound precursor to the saddle", "eV": {"r²SCAN+rVV10": 0.69, "HSE06-D3(BJ)": 0.74, "optB88-vdW": 0.62, "rev-vdW-DF2": 0.63, "ωB97M-V": 0.79}, "agreement": "The slab's 5 methods with dispersion span 0.17 eV, or 25% of r²SCAN+rVV10's value."}, {"quantity": "that top less the same reaction's on the clean face, each from its own reactants apart, in its own cell and at its own best site, which needn't be the same one", "eV": {"r²SCAN+rVV10": 0.8, "HSE06-D3(BJ)": 0.66, "optB88-vdW": 0.69, "rev-vdW-DF2": 0.73, "ωB97M-V": 0.65}, "agreement": "The slab's 5 methods with dispersion agree on the sign, and span 0.15 eV, or 19% of r²SCAN+rVV10's value."}, {"quantity": "reaction energy with all the products on the surface, from the layer and the gas apart", "eV": {"r²SCAN+rVV10": -0.39, "HSE06-D3(BJ)": -0.68, "optB88-vdW": -0.57, "rev-vdW-DF2": -0.22, "ωB97M-V": -0.67}, "agreement": "The slab's 5 methods with dispersion agree on the sign, and span 0.46 eV, or 118% of r²SCAN+rVV10's value."}, {"quantity": "reaction energy with its last product in the gas, from the layer and the gas apart", "eV": {"r²SCAN+rVV10": 0.01, "HSE06-D3(BJ)": -0.22, "optB88-vdW": -0.18, "rev-vdW-DF2": 0.08, "ωB97M-V": -0.25}, "agreement": "The slab's 5 methods with dispersion disagree on the sign, and span 0.33 eV."}], "states": [{"state": "the reaction's top", "energy_eV": -0.01, "lengths_Å": {"H98–I139": 1.77, "Hf138–O97": 2.1, "O97–H98": 1.43, "Hf138–I139": 3.25}, "height_of_its_Hf_above_the_undisturbed_layer's_highest_heavy_atom_Å": -0.5, "bonded_neighbours_Å": {"O97": "Si79 1.63, Hf138 2.10", "H98": "I139 1.77", "Hf138": "O97 2.10, O80 2.48, I141 2.70, I140 2.71, I142 2.71, I139 3.25", "I139": "H98 1.77, Hf138 3.25"}, "bader_charges_e": {"O97": -1.46, "H98": 0.28, "Hf138": 2.22, "I139": -0.28}, "gap_eV": {"r²SCAN+rVV10": 3.21, "HSE06-D3(BJ)": 3.9}, "dipole_e_Å": -0.63}, {"state": "the products on the surface", "energy_eV": -0.39, "lengths_Å": {"H98–I139": 1.64, "Hf138–O97": 1.99, "O97–H98": 2.87, "Hf138–I139": 3.26}, "height_of_its_Hf_above_the_undisturbed_layer's_highest_heavy_atom_Å": -0.5, "bonded_neighbours_Å": {"O97": "Si79 1.61, Hf138 1.99", "H98": "I139 1.64", "Hf138": "O97 1.99, O80 2.62, I140 2.71, I142 2.71, I141 2.74, I139 3.26", "I139": "H98 1.64, Hf138 3.26"}, "bader_charges_e": {"O97": -1.49, "H98": 0.05, "Hf138": 2.24, "I139": 0.01}, "gap_eV": {"r²SCAN+rVV10": 3.36, "HSE06-D3(BJ)": 4.06}, "dipole_e_Å": -0.56}, {"state": "the surface without what leaves", "energy_eV": 0.01, "lengths_Å": {"Hf138–O97": 1.96}, "height_of_its_Hf_above_the_undisturbed_layer's_highest_heavy_atom_Å": -0.7, "bonded_neighbours_Å": {"O97": "Si79 1.62, Hf138 1.96", "Hf138": "O97 1.96, O80 2.53, I141 2.68, I140 2.70, I142 2.71"}, "bader_charges_e": {"O97": -1.46, "Hf138": 2.23}, "gap_eV": {"r²SCAN+rVV10": 3.65, "HSE06-D3(BJ)": 4.34}, "dipole_e_Å": -0.48}], "positions_Å": {"the reaction's top": "Si79 11.27 6.58 14.98; O80 12.23 7.85 15.51; O97 11.55 5.65 16.29; H98 10.44 5.67 17.19; Hf138 12.72 6.73 17.66; I139 9.63 6.36 18.61; I140 15.29 6.93 16.84; I141 12.60 9.09 18.96; I142 13.32 4.89 19.56"}}, {"sort": "an attack across the Si–O bond that anchors the inhibitor", "equation": "O–[C₃H₉Si]* + HfI₄ → O–HfI₃* + [C₃H₉Si]I"}], "rates": {"celsius": [150, 250, 350], "gas_pressure_Pa": 10, "log10_collisions_with_a_site_per_second": [4.0, 3.9, 3.9], "the_whole_molecule": {"vibrations": "estimated", "entropy_of_adsorption_J_per_mol_K_at_250_C_and_1_bar": -200, "desorption": {"log10_prefactor_per_second_at_250_C": 18.2, "arrhenius_activation_energy_eV_at_250_C": {"r²SCAN+rVV10": 0.74, "optB88-vdW": 0.84, "HSE06-D3(BJ)": 1.06, "ωB97M-V": 1.01}, "log10_rate_constant_per_second": {"r²SCAN+rVV10": [9.3, 11.0, 12.1], "rev-vdW-DF2": [12.0, "at once", "at once"], "optB88-vdW": [8.1, 10.0, 11.3], "HSE06-D3(BJ)": [5.5, 7.9, 9.5], "ωB97M-V": [6.1, 8.5, 10.0], "spread": [6.5, null, null]}}, "log10_share_of_sites_taken_if_it_did_not_react": {"r²SCAN+rVV10": [-5.3, -7.1, -8.2], "rev-vdW-DF2": [-8.0, -9.2, -10.0], "optB88-vdW": [-4.1, -6.1, -7.4], "HSE06-D3(BJ)": [-1.5, -4.0, -5.6], "ωB97M-V": [-2.2, -4.5, -6.1], "spread": [6.5, 5.2, 4.4]}}, "reactions": [{"equation": "O–H* + HfI₄ → O–HfI₃* + HI", "vibrations": "calculated and from the clean face and estimated", "over_its_transition_state_from_the_bound_molecule": {"log10_prefactor_per_second_at_250_C": 13.1, "arrhenius_activation_energy_eV_at_250_C": {"r²SCAN+rVV10": 0.68, "rev-vdW-DF2": 0.62, "optB88-vdW": 0.62, "HSE06-D3(BJ)": 0.74, "ωB97M-V": 0.78}, "log10_rate_constant_per_second": {"r²SCAN+rVV10": [5.0, 6.5, 7.6], "rev-vdW-DF2": [5.8, 7.2, 8.1], "optB88-vdW": [5.8, 7.2, 8.1], "HSE06-D3(BJ)": [4.4, 6.0, 7.2], "ωB97M-V": [3.8, 5.6, 6.8], "spread": [2.0, 1.6, 1.3]}}, "log10_reverse_rate_constant_per_second": {"r²SCAN+rVV10": [7.9, 8.7, 9.2], "rev-vdW-DF2": [8.1, 8.8, 9.3], "optB88-vdW": [7.8, 8.6, 9.1], "HSE06-D3(BJ)": [7.7, 8.5, 9.0], "ωB97M-V": [6.6, 7.6, 8.3], "spread": [1.5, 1.2, 1.0]}, "desorption_of_its_by_product": {"log10_prefactor_per_second_at_250_C": 15.2, "arrhenius_activation_energy_eV_at_250_C": {"r²SCAN+rVV10": 0.32, "optB88-vdW": 0.32, "HSE06-D3(BJ)": 0.37, "ωB97M-V": 0.34}, "log10_rate_constant_per_second": {"r²SCAN+rVV10": [11.3, 12.1, 12.6], "rev-vdW-DF2": [12.5, "at once", "at once"], "optB88-vdW": [11.4, 12.1, 12.6], "HSE06-D3(BJ)": [10.7, 11.5, 12.1], "ωB97M-V": [11.1, 11.9, 12.4], "spread": [1.8, null, null]}}, "log10_chance_that_a_colliding_molecule_reacts_before_it_leaves": {"r²SCAN+rVV10": [-4.3, -4.5, -4.5], "rev-vdW-DF2": [-6.2, -6.0, -5.8], "optB88-vdW": [-2.3, -2.8, -3.2], "HSE06-D3(BJ)": [-1.1, -1.9, -2.4], "ωB97M-V": [-2.3, -2.9, -3.2], "spread": [5.1, 4.1, 3.4]}, "log10_rate_per_site_per_second_if_it_were_the_only_reaction": {"r²SCAN+rVV10": [-0.3, -0.5, -0.6], "rev-vdW-DF2": [-2.2, -2.1, -1.9], "optB88-vdW": [1.7, 1.1, 0.7], "HSE06-D3(BJ)": [2.9, 2.1, 1.5], "ωB97M-V": [1.7, 1.1, 0.7], "spread": [5.1, 4.2, 3.4]}}, {"equation": "O–[C₃H₉Si]* + HfI₄ → O–HfI₃* + [C₃H₉Si]I, where the inhibitor's group is in square brackets", "vibrations": "estimated", "over_its_transition_state_from_the_bound_molecule": {"log10_prefactor_per_second_at_250_C": 13.1, "log10_rate_constant_per_second": {"r²SCAN+rVV10": [-14.3, -9.1, -5.5], "rev-vdW-DF2": [-13.6, -8.5, -5.0], "optB88-vdW": [-13.7, -8.6, -5.1], "HSE06-D3(BJ)": [-15.0, -9.6, -6.0], "ωB97M-V": [-13.0, -8.0, -4.6], "spread": [2.0, 1.6, 1.4]}}, "log10_rate_per_site_per_second_if_it_were_the_only_reaction": {"r²SCAN+rVV10": [-19.6, -16.1, -13.7], "rev-vdW-DF2": [-21.6, -17.7, -15.1], "optB88-vdW": [-17.8, -14.7, -12.5], "HSE06-D3(BJ)": [-16.5, -13.6, -11.6], "ωB97M-V": [-15.2, -12.5, -10.7], "spread": [6.4, 5.2, 4.4]}}]}}, "run_times": ["annealing of the layer with the learned potential PET-MAD and D3(BJ), 2 runs (137 to 149 atoms): 374 to 556 s each on 16 vCPUs (AMD EPYC).", "search for the precursor's poses on the layer with the learned potential PET-MAD and D3(BJ), 2 runs (142 to 154 atoms): 833 to 987 s each on 16 vCPUs (AMD EPYC).", "search for the precursor's reaction in the layer with the learned potential PET-MAD and D3(BJ), 4 runs (142 to 154 atoms): 2,165 to 3,089 s each on 16 vCPUs (AMD EPYC, Intel Xeon).", "r²SCAN+rVV10 relaxation of a molecule in the DFT code, with the learned potential PET-MAD choosing the steps, 4 runs (2 to 14 atoms): 14 to 55 s each on 8 vCPUs (AMD EPYC).", "r²SCAN+rVV10 single point of a molecule in the DFT code, with a search for lower electronic states, 4 runs (2 to 14 atoms): 31 to 64 s each on 8 vCPUs (AMD EPYC).", "r²SCAN+rVV10 relaxation, with the learned potential PET-MAD choosing the steps, 20 runs (128 to 154 atoms): 31 to 146 s each on 16 vCPUs (AMD EPYC, Intel Xeon).", "anneals by molecular dynamics, and relaxations with a learned potential, and not DFT, 6 runs (142 to 154 atoms): 135 to 181 s each on one shared H100.", "r²SCAN+rVV10 single point, with a search for lower electronic states, 16 runs (128 to 154 atoms): 89 to 188 s each on 16 vCPUs (AMD EPYC, Intel Xeon).", "r²SCAN+rVV10 search for a saddle in the DFT code, with the learned potential PET-MAD choosing the steps, 5 runs (142 to 154 atoms): 102 to 346 s each on 16 vCPUs (AMD EPYC).", "rev-vdW-DF2 single point, with a search for lower electronic states, 2 runs (137 to 149 atoms): 55 to 58 s each on 16 vCPUs (AMD EPYC).", "optB88-vdW single point, with a search for lower electronic states, 2 runs (137 to 149 atoms): 54 to 60 s each on 16 vCPUs (AMD EPYC, Intel Xeon).", "HSE06-D3(BJ) single point, with a search for lower electronic states (149 atoms): 21 s on one H200.", "ωB97M-V single point, with a search for lower electronic states (149 atoms): 29 s on one H200.", "rev-vdW-DF2 single point of a molecule in the DFT code, with a search for lower electronic states, 4 runs (2 to 14 atoms): 19 to 40 s each on 8 vCPUs (AMD EPYC).", "optB88-vdW single point of a molecule in the DFT code, with a search for lower electronic states, 4 runs (2 to 14 atoms): 20 to 61 s each on 8 vCPUs (AMD EPYC, Intel Xeon).", "HSE06-D3(BJ) single point of a molecule in the DFT code, with a search for lower electronic states (5 atoms): 12 s on one H200.", "ωB97M-V single point of a molecule in the DFT code, with a search for lower electronic states (5 atoms): 14 s on one H200.", "HSE06-D3(BJ) single point of a molecule in the DFT code, with a search for lower electronic states, 3 runs (2 to 14 atoms): 22 to 59 s each on 8 vCPUs (AMD EPYC, Intel Xeon).", "ωB97M-V single point of a molecule in the DFT code, with a search for lower electronic states, 3 runs (2 to 14 atoms): 65 to 203 s each on 8 vCPUs (AMD EPYC, Intel Xeon).", "rev-vdW-DF2 single points on 7 structures in the DFT code, with a search for lower electronic states, 2 runs (142 to 154 atoms): 559 to 570 s each on 16 vCPUs (AMD EPYC, Intel Xeon).", "optB88-vdW single points on 7 structures in the DFT code, with a search for lower electronic states, 2 runs (142 to 154 atoms): 417 to 566 s each on 16 vCPUs (AMD EPYC, Intel Xeon).", "HSE06-D3(BJ) single points on 7 structures in the DFT code, with a search for lower electronic states, 2 runs (142 to 154 atoms): 88 to 91 s each on one H200.", "ωB97M-V single points on 7 structures in the DFT code, with a search for lower electronic states, 2 runs (142 to 154 atoms): 218 to 309 s each on one H200.", "HSE06-D3(BJ) single point, with a search for lower electronic states (137 atoms): 19 s on one H100.", "ωB97M-V single point, with a search for lower electronic states (137 atoms): 30 s on one H100.", "r²SCAN+rVV10 force constants by finite differences in the DFT code, 2 runs (137 to 142 atoms): 227 to 568 s each on 16 vCPUs (AMD EPYC).", "r²SCAN+rVV10 force constants by finite differences in the DFT code (5 atoms): 134 s on 8 vCPUs (AMD EPYC)."]}